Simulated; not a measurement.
{"formula": "Sr(N3)2", "space_group": "Fddd", "property": "formation and cohesive energy", "units": {"formation energy": "eV per atom", "cohesive energy": "eV per atom"}, "notes": ["The measured volume is a single paper's, mostly at room temperature, and other papers' can differ from it by 1 or 2%.", "These energies are for 0 K, without zero-point motion, and without spin–orbit coupling unless their method names it.", "The starting structure is a measured one from the Crystallography Open Database, with 14 atoms in the primitive cell.", "A method without structure_from relaxed the crystal itself. Its time sums all of its runs on this crystal, with any search of magnetic orders. A method with structure_from starts from that ground state, whose runs its time leaves out, and so does one with relaxed_again_from, which then relaxes the crystal by its own method. Runs on elements and free atoms, which many crystals share, are mostly left out too. Machines differ, so like runs' times can differ severalfold. K-points are counted before symmetry."], "calculated": {"the local density approximation": [{"method": "LDA", "program": "dft", "notes": ["Its PAW files were made for PBE, and in tests two programs' LDA formation energies typically differed by 0.01 eV per atom, and by 0.02 in oxides."], "values": {"formation energy": -0.477}, "volume_above_measured_percent": -7.7, "vCPU_hours": 0.067, "longest_run": "LDA relaxation (14 atoms, 45 k-points, 8 steps): 28 s on 4 vCPUs (AMD EPYC)"}], "GGAs": [{"method": "BLYP", "program": "dft", "values": {"formation energy": -0.079}, "volume_above_measured_percent": 8.3, "vCPU_hours": 0.063, "longest_run": "BLYP relaxation (14 atoms, 45 k-points, 7 steps): 19 s on 4 vCPUs (AMD EPYC)"}, {"method": "PBE", "program": "dft", "values": {"formation energy": -0.157}, "volume_above_measured_percent": 4.3, "vCPU_hours": 0.057, "longest_run": "PBE single point with band energies (14 atoms, 45 k-points, bands at 57 k-points): 15 s on 4 vCPUs (AMD EPYC)"}, {"method": "PBEsol", "program": "dft", "values": {"formation energy": -0.268}, "volume_above_measured_percent": -1.8, "vCPU_hours": 0.068, "longest_run": "PBEsol relaxation (14 atoms, 45 k-points, 8 steps): 27 s on 4 vCPUs (AMD EPYC)"}, {"method": "revPBE", "program": "dft", "values": {"formation energy": -0.029}, "volume_above_measured_percent": 10.4, "vCPU_hours": 0.061, "longest_run": "revPBE single point (14 atoms, 192 k-points): 21 s on 4 vCPUs (AMD EPYC)", "notes_on_the_results": {"notes": ["Its formation energy is from fcc Sr (space group Fm-3m, ferromagnetic in revPBE, unlike the real metal) and N₂ molecules."]}}, {"method": "RPBE", "program": "dft", "notes": ["Its formation energy is from fcc Sr (space group Fm-3m, ferromagnetic in RPBE, unlike the real metal) and N₂ molecules."], "values": {"formation energy": -0.031}, "volume_above_measured_percent": 12.0, "vCPU_hours": 0.064, "longest_run": "RPBE single point (14 atoms, 192 k-points): 17 s on 4 vCPUs (AMD EPYC)"}], "GGAs with dispersion forces": [{"method": "PBE+D3", "program": "dft", "values": {"formation energy": -0.239}, "volume_above_measured_percent": 0.7, "vCPU_hours": 0.048, "longest_run": "PBE+D3 single point with band energies (14 atoms, 45 k-points, bands at 11 k-points): 11 s on 4 vCPUs (AMD EPYC)"}, {"method": "revPBE+D3", "program": "dft", "values": {"formation energy": -0.185}, "volume_above_measured_percent": 2.8, "vCPU_hours": 0.056, "longest_run": "revPBE+D3 single point (14 atoms, 192 k-points): 18 s on 4 vCPUs (AMD EPYC)"}], "meta-GGAs": [{"method": "r²SCAN", "program": "dft", "notes": ["Its formation energy is from fcc Sr (space group Fm-3m, ferromagnetic in r²SCAN, unlike the real metal; the moments lower it by about 8 meV per atom) and N₂ molecules."], "values": {"formation energy": -0.23, "cohesive energy": 4.59}, "volume_above_measured_percent": -0.1, "vCPU_hours": 0.069, "longest_run": "r²SCAN relaxation (14 atoms, 45 k-points, 6 steps): 31 s on 4 vCPUs (AMD EPYC)"}, {"method": "r²SCAN+D3", "program": "dft", "notes": ["Its formation energy is from fcc Sr (space group Fm-3m, ferromagnetic in r²SCAN+D3, unlike the real metal; the moments lower it by about 8 meV per atom) and N₂ molecules."], "values": {"formation energy": -0.273}, "volume_above_measured_percent": -1.6, "vCPU_hours": 0.076, "longest_run": "r²SCAN+D3 single point with band energies (14 atoms, 45 k-points, bands at 57 k-points): 24 s on 4 vCPUs (AMD EPYC)"}, {"method": "r²SCAN+D4", "program": "dft", "notes": ["Its formation energy is from fcc Sr (space group Fm-3m, ferromagnetic in r²SCAN+D4, unlike the real metal; the moments lower it by about 8 meV per atom) and N₂ molecules."], "values": {"formation energy": -0.274}, "volume_above_measured_percent": 0.1, "vCPU_hours": 0.079, "longest_run": "r²SCAN+D4 single point with band energies (14 atoms, 45 k-points, bands at 57 k-points): 24 s on 4 vCPUs (AMD EPYC)"}, {"method": "r²SCAN+rVV10", "program": "dft", "values": {"formation energy": -0.287, "cohesive energy": 4.68}, "volume_above_measured_percent": -2.4, "vCPU_hours": 0.13, "longest_run": "r²SCAN+rVV10 single point (14 atoms, 6×6×6 k-mesh): 22 s on 4 vCPUs (AMD EPYC)", "notes_on_the_results": {"notes": ["Its formation energy is from fcc Sr (space group Fm-3m, ferromagnetic in r²SCAN+rVV10, unlike the real metal; the moments lower it by about 8 meV per atom) and N₂ molecules."]}}], "hybrid functionals": [{"method": "B3LYP", "program": "dft", "values": {"formation energy": -0.066}, "volume_above_measured_percent": 5.0, "vCPU_hours": 0.52, "longest_run": "B3LYP relaxation (14 atoms, 3×3×3 k-mesh, 7 steps): 80 s on 16 vCPUs (Intel Xeon)"}, {"method": "HSE06", "program": "dft", "values": {"formation energy": -0.093}, "volume_above_measured_percent": 2.1, "vCPU_hours": 0.52, "longest_run": "HSE06 relaxation (14 atoms, 3×3×3 k-mesh, 6 steps): 69 s on 16 vCPUs (Intel Xeon)", "notes_on_the_results": {"notes": ["Its formation energy is from fcc Sr (space group Fm-3m, ferromagnetic in the lowest state that our search found in HSE06, unlike the real metal; the moments lower it by about 5 meV per atom) and N₂ molecules."]}}, {"method": "HSE06+D3", "program": "dft", "values": {"formation energy": -0.176}, "volume_above_measured_percent": -1.7, "vCPU_hours": 0.25, "longest_run": "r²SCAN+rVV10 single point (14 atoms, 6×6×6 k-mesh): 22 s on 4 vCPUs (AMD EPYC)", "notes_on_the_results": {"notes": ["Its formation energy is from fcc Sr (space group Fm-3m, ferromagnetic in the lowest state that our search found in HSE06+D3, unlike the real metal; the moments lower it by about 5 meV per atom) and N₂ molecules."]}}, {"method": "HSEsol", "program": "dft", "values": {"formation energy": -0.182}, "volume_above_measured_percent": -2.5, "vCPU_hours": 0.77, "longest_run": "HSEsol single point with band energies (14 atoms, 3×3×3 k-mesh, bands at 5 k-points): 76 s on 16 vCPUs (Intel Xeon)", "notes_on_the_results": {"notes": ["Its formation energy is from fcc Sr (space group Fm-3m, ferromagnetic in the lowest state that our search found in HSEsol, unlike the real metal) and N₂ molecules."]}}, {"method": "PBE0", "program": "dft", "values": {"formation energy": -0.094}, "volume_above_measured_percent": 1.9, "vCPU_hours": 0.42, "longest_run": "PBE0 single point with band energies (14 atoms, 3×3×3 k-mesh, bands at 6 k-points): 43 s on 16 vCPUs (Intel Xeon)"}, {"method": "r²SCAN0", "program": "dft", "values": {"formation energy": -0.149}, "volume_above_measured_percent": -1.0, "vCPU_hours": 0.21, "longest_run": "r²SCAN relaxation (14 atoms, 45 k-points, 6 steps): 31 s on 4 vCPUs (AMD EPYC)", "notes_on_the_results": {"notes": ["Its formation energy is from fcc Sr (space group Fm-3m, ferromagnetic in the lowest state that our search found in r²SCAN0, unlike the real metal) and N₂ molecules."]}}, {"method": "r²SCANh", "program": "dft", "values": {"formation energy": -0.196}, "volume_above_measured_percent": -0.4, "vCPU_hours": 0.24, "longest_run": "r²SCAN relaxation (14 atoms, 45 k-points, 6 steps): 31 s on 4 vCPUs (AMD EPYC)", "notes_on_the_results": {"notes": ["Its formation energy is from fcc Sr (space group Fm-3m, ferromagnetic in the lowest state that our search found in r²SCANh, unlike the real metal; the moments lower it by about 15 meV per atom) and N₂ molecules."]}}]}}